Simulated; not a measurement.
{"formula": "NbS3", "space_group": "P2_1/c", "property": "point defect", "of": {"defect": "F on S's site", "site": ["S", "4e", 0.1328, 0.0729, 0.9184]}, "method": {"name": "r²SCAN+rVV10 supercell at one k-point, searched from several starting structures in PBEsol, corrected for its size, and set against HSE06's band edges", "program": "VASP 6.6.1, with our DFT code for the band edges and the permittivity, our DFT code for the search for higher spins, and pydefect 0.10.1 for the correction"}, "notes": ["F₂ is taken as no richer than at 1000 K and 1 bar, and all else is at 0 K.", "Only the nearest neighbours are listed, so longer bonds may be left out."], "caution": "Some of these results are doubtful; see the notes after them.", "structure": {"cell": {"a": 6.755, "b": 4.995, "c": 18.222, "beta": 90.07}, "sites": [["Nb", "4e", 0.0973, 0.1346, 0.1723], ["Nb", "4e", 0.3508, 0.6351, 0.3231], ["S", "4e", 0.1144, 0.6348, 0.2184], ["S", "4e", 0.1328, 0.0729, 0.9184], ["S", "4e", 0.1324, 0.6701, 0.9219], ["S", "4e", 0.3661, 0.135, 0.272], ["S", "4e", 0.3763, 0.1646, 0.5928], ["S", "4e", 0.3772, 0.5673, 0.5937]], "relaxed_in": "r²SCAN+rVV10", "starting_structure": "a calculated one from the Open Quantum Materials Database"}, "values": {"host_band_gap_eV": 1.1, "stable_charges": null, "transition_levels": [{"charges": "0/-1", "above_valence_band_eV": 0.79, "below_conduction_band_eV": 0.31}], "formation_energy_with_fermi_level_at_valence_band_top_eV": {"0": 0.99, "-1": 1.77}, "formation_energy_with_fermi_level_in_mid_gap_eV": 0.99, "growth_for_these_energies": {"favours_the_defect": "most", "chemical_potentials_from_elements_at_0_K_eV": {"F": -3.35, "S": -0.13}, "in_equilibrium_with": ["solid NbS₂ from the Materials Project", "solid NbF₅ from the Materials Project"]}, "unpaired_electrons": {"0": 1, "-1": 0}, "capture_of_a_carrier": {"charge_before": -1, "captures": "hole", "zero_phonon_line_eV": 0.79, "relaxation_energy_eV": null, "mean_phonon_energy_meV": null, "huang_rhys_factor": null, "classical_barrier_to_nonradiative_capture_eV": null, "emission_peak_if_radiative_eV": null, "emission_width_at_300_K_eV": null}}, "ground_state": {"method": "r²SCAN+rVV10", "program": "our DFT code", "energy_above_hull_meV_per_atom": 21, "magnetic_order": "none"}, "notes_on_the_results": {"notes": ["Charges from +1 to −1 were calculated, in a supercell of 128 atoms whose images lie 12.1 Å apart. There, at one mean-value k-point, away from Γ, VASP relaxed 13 defect structures with PBEsol, and then, with r²SCAN+rVV10, the best at each charge that the defect held. A relaxation stops, often at its first step in the second functional, once it is predicted to gain under 4 meV more in the first or 8 meV in the second, and that gain is counted. One that runs out of steps may have up to 50 meV left. The size correction (after Kumagai and Oba) uses a static permittivity of 6.5 to 13.2 by axis. Of three sites it is on the one that is lowest in PBEsol at a charge of +1. Its other charges were started only there, and on another site its levels may differ. Of the six sites that S has, only three were calculated.", "Aligned by the mean electrostatic potential, HSE06's valence-band top lies 0.36 eV below r²SCAN+rVV10's, and its conduction-band bottom 0.28 eV above r²SCAN+rVV10's, whose gap is 0.46 eV with the supercell's settings. Unless it is said below, a deep level stays put while those edges move, so its depth changes by that edge's shift.", "It isn't known whether the defect can turn positive.", "At a charge of 0, with one unpaired electron and 72% of the atoms' spin on two Nb, it has 2 Nb at 2.21 Å and 1 S at 2.61 Å, where S had 1 S at 2.01 Å, and lies 0.8 Å off the site. At a charge of −1, it has 2 Nb at 2.20 Å and 2 S at 2.67 Å, where S had 1 S at 2.01 Å, and lies 0.7 Å off the site.", "Where a closed shell's last filled and first empty orbitals lay close in energy and were at least partly localised, our DFT code relaxed it in r²SCAN+rVV10 both without spin and as a triplet. For the charge of +1, where they lay 0.24 eV apart, the triplet was then relaxed in VASP too, and there it lies 0.49 eV lower than the closed shell once the spread carriers have moved with the band edges (0.13 eV lower before), and so takes its place. No state with opposed spins and no net moment was sought.", "At a charge of −1 the defect can capture a hole from the valence-band top, which frees 0.79 eV. The energy that the atoms then give to phonons is uncertain, since before they move the captured carrier may lie partly in a band, so it isn't given, and nor is what follows from it. Any error in HSE06's gap passes into these energies.", "This method gives each carrier all of its band edge's move from r²SCAN to HSE06, or none of it, though a carrier may really take a part. Carriers in a wide orbital are given all of it, which raises the calculated state by 0.4 eV at a charge of +1, and may be too much. So the energy at a charge of +1 turns on that, and isn't settled. That leaves the list of stable charges unsettled.", "The charge +1 would be stable if its energy weren't taken to move with the valence-band top from r²SCAN to HSE06. In our runs HSE06 gave about two thirds of such defects a positive charge, so any level near that band may be wrong, and +1 may be stable.", "These numbers aren't settled, and are only for information. The charges that came out stable are 0 and −1. With the Fermi level at the valence-band top, the formation energy came out at 1.16 eV at a charge of +1.", "The remaining notes are on the crystal's structure and ground state.", "The crystal lies 21 meV per atom above another structure of this formula, one from the Materials Project in space group P2_1/m.", "In r²SCAN+rVV10, a gap as narrow as this crystal's is often half the real one, or less."], "on_the_method": {"known_error": "Twenty donors' levels were 0.15 eV from measured ones on average, but the seven deeper than 0.1 eV were 0.4 off and the worst 1.4; formation energies were 0.5 eV off for Schottky and Frenkel pairs, nearly all in halides, and a like calculation of neutral oxygen vacancies was 0.8 eV off."}}, "run_times": {"this_property": ["Our DFT code, r²SCAN single point (32 atoms, 16 k-points): 17 s on 4 vCPUs (AMD EPYC).", "Our DFT code, r²SCAN single point (32 atoms, 60 k-points): 17 s on 16 vCPUs (AMD EPYC).", "Our DFT code, r²SCAN single point with band energies, 3 runs (32 atoms, 40 k-points): from 16 s (bands at 9 k-points) to 35 s (bands at 97 k-points) on 16 vCPUs (AMD EPYC), summing to 74 s.", "Our DFT code, HSE06 single point with band energies (32 atoms, 24 k-points, bands at 2 k-points): 5.5 min on 32 vCPUs (AMD EPYC).", "Our DFT code, r²SCAN single point with band energies (32 atoms, 36 k-points, bands at 4 k-points): 10 s on 16 vCPUs (AMD EPYC).", "Our DFT code, r²SCAN DFPT Γ-point phonons, permittivity and Born charges with their ground state (32 atoms, 60 k-points, further k-points of its own for the field's response): 9.7 min on 16 vCPUs (AMD EPYC).", "pydefect, finite-size charge corrections, 14 runs: 2 to 4 s each on 4 vCPUs, summing to 40 s.", "Our DFT code, r²SCAN+rVV10 relaxation of a supercell's atoms, to compare its spins (128 atoms, 1 k-point, 3 steps): 8.9 min on 4 vCPUs (Intel Xeon).", "Our DFT code, r²SCAN+rVV10 relaxation of a supercell's atoms, to compare its spins (128 atoms, 1 k-point, spin-polarised, 4 steps): 6.8 min on 16 vCPUs (Intel Xeon).", "Its runs, timed or not, include those on the perfect crystal, and any on an element, but not those behind its hull of competing phases."]}}